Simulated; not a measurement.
{"formula": "LaAuO2", "space_group": "Immm", "property": "refractive index and optical absorption", "method": {"name": "r²SCAN by independent particles, moved to HSE06's gap, without excitons, local fields, phonons or spin–orbit coupling", "program": "dft", "known_error": "In our tests on 54 crystals with direct gaps over 1.2 eV, it missed the refractive index measured below the gap by 3% on average, while Abbe numbers were about a quarter too high, and absorption near the edge was often only half the measured."}, "notes": ["If p, d or f levels of Au form a band edge, spin–orbit coupling mixes them, which can brighten a weak or forbidden transition, though not one that parity forbids, and can shrink the spread between polarisations. r²SCAN misplaces the f levels of La, so the transitions from or to them are unreliable.", "The onsets share the error of HSE06's gap. In our tests on 150 semiconductors to which it gave 1 to 4 eV, HSE06 missed the measured gap by 0.3 eV on average, and was up to about 1 eV too narrow in ionic ones.", "Coordinates of k are in the reciprocal axes of the conventional cell.", "The remaining notes are on the crystal's structure and ground state.", "In our tests on compounds of Rh, Ir, Pd, Pt or Au with oxygen or a halogen, the gap in r²SCAN was typically 30 to 50% narrower than HSE06's, which may itself be too wide.", "With spin–orbit coupling a gap in r²SCAN is usually too narrow, so it needn't be nearer the real one than the gap without."], "caution": "Some of these results are doubtful; see the notes after them.", "structure": {"cell": {"a": 3.843, "b": 6.301, "c": 12.372}, "sites": [["La", "4i", 0, 0, 0.3016], ["Au", "4g", 0, 0.247, 0], ["O", "8l", 0, 0.2596, 0.1627]], "relaxed_in": "r²SCAN", "starting_structure": "a calculated one from the Alexandria database"}, "values": {"refractive_index_at_long_wavelengths": 2.31, "electronic_permittivity": 5.34, "refractive_index_at_589_nm": 2.47, "refractive_index_at_589_nm_by_polarisation": {"along a": 2.32, "along b": 2.71, "along c": 2.37}, "birefringence_at_long_wavelengths": 0.245, "birefringence_at_589_nm": 0.392, "abbe_number": null, "onset_of_direct_absorption_at_1_per_μm_eV": 2.84, "onset_above_band_gap_eV": 0.87, "onset_of_direct_absorption_at_10_per_μm_eV": 3.11, "direct_absorption_at_589_nm_per_μm": 0.088, "efficiency_of_an_ideal_solar_cell_0.5_μm_thick_by_direct_absorption_percent": 5.5}, "ground_state": {"method": "r²SCAN", "program": "dft", "energy_above_hull_meV_per_atom": 76, "magnetic_order": "none"}, "notes_on_the_results": {"notes": ["Every transition is moved up by 0.43 eV, which makes the least direct gap 2.01 eV, as in HSE06. The band gap in HSE06 is 1.98 eV, and without phonons nothing is absorbed between the two.", "The transition across r²SCAN's least direct gap, at the zone-boundary point k = (0.5, 0, 0.5), is forbidden or nearly so: its Kane energy 2|p|²/m is under 0.01 eV. The first transition at that point whose mean Kane energy is 1 eV or more lies 1.89 eV higher.", "Direct absorption that is under 1 per μm, but can still matter in a thick piece, begins at the least direct gap of 2.01 eV.", "Some polarisation reaches 1 per μm at 2.82 eV, and at 3.49 eV all of them do, a spread of 0.66 eV. By axis, it is first reached at 3.49 eV along a, 2.82 eV along b and 3.15 eV along c.", "Up to 9 eV, the mean ε₂, smoothed, has peaks of 5.8 at 4.2 eV and 5.2 at 6.8 eV.", "Light of 589 nm lies above the direct gap, so the index there is the real part of a complex one, which we haven't tested and which can change fast with the wavelength. The mean index rises by 0.1654 from 656 to 486 nm, for an Abbe number of 8.9, which doesn't count, since the crystal absorbs at or near those wavelengths.", "Sunlight (AM1.5G) offers 15.1 mA/cm² above the band gap of 1.98 eV, of which a film 500 nm thick on a mirror, with no reflection at its front, absorbs 3.7. With only the radiative loss of a perfect absorber with that gap, a film's efficiency would be 5.5%.", "Spin–orbit coupling, which is left out, narrows the least direct gap by 0.19 eV, and may move the onsets by as much. The absorption at 589 nm could then be much stronger.", "The remaining notes are on the crystal's structure and ground state.", "Another structure of this formula, one from the Materials Project in space group P6_3/mmc, lies 14 meV per atom below the crystal."]}, "run_times": {"this_property": ["HSE06 single point with band energies (8 atoms, 72 k-points, bands at 3 k-points): 17 s on 16 vCPUs (AMD EPYC).", "r²SCAN single point with independent-particle optics, 2 runs (8 atoms, 128 k-points): 11 s (1 k-point for the optics, 38 empty bands) and 1.9 min (54 empty bands) on 4 vCPUs (AMD EPYC).", "Together these used 13 vCPU-minutes."]}}